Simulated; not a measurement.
{"formula": "RbAgCu2Br4", "space_group": "I222", "property": "relaxed structure and formation energy", "method": {"name": "r²SCAN+rVV10", "program": "dft"}, "notes": ["A learned potential took the relaxation's first steps, and DFT finished it. No distortion of lower symmetry was looked for, except any that an order of spins or orbitals brings, so the crystal may be unstable against one.", "The hull is built from a list of measured and predicted phases of these elements, in the same method. Most of those were relaxed by a learned potential and then loosely by DFT, which in a few left the potential's cell as it was.", "In our tests the cohesive energies of 22 transition metals missed by 0.4 eV per atom on average, and a compound carries its elements' errors in proportion.", "The formation energy is relative to bcc Rb, fcc Ag, fcc Cu and solid Br₂.", "Our list of phases has no other structure of this formula, so none was compared.", "r²SCAN binds monovalent Cu in halides too weakly against divalent Cu and the metal, by 0.3 to 0.5 eV for each Cu atom in our tests against measurement. So it makes the real CuCl, CuBr and CuI unstable, and halides with less Cu too stable.", "r²SCAN+rVV10 puts Cu's and Ag's filled d levels too high, so such a compound's gap is typically 1 to 2 eV too narrow, and can close."], "values": {"formation_energy_eV_per_atom": -0.742, "energy_above_hull_meV_per_atom": 45, "cohesive_energy_eV_per_atom": 3.02, "band_gap_eV": 2.0, "gap_is_direct": false, "least_direct_gap_eV": 2.6, "density_g_per_cm3": 4.65, "volume_Å3_per_atom": 28.59, "magnetic_order": "none", "dimensions_of_bonding": 3, "is_polar": false, "nearest_neighbours_Å": {"Cu–Br": 2.27, "Ag–Br": 2.71, "Rb–Br": 3.43}, "neighbours": {"Rb": "8 Br (4 at 3.43 and 4 at 3.46 Å)", "Ag": "4 Br at 2.71 Å [AgBr₄ tetrahedron, angles 100 to 116°]", "Cu": "2 Br at 2.27 Å (169° apart) and 1 Cu at 2.54 Å [2 more Br at 3.37 Å]", "Br": "1 Cu at 2.27 Å, 1 Ag at 2.71 Å (Cu–Br–Ag 96°) and 2 Rb at 3.43 and 3.46 Å"}, "shortest_distances_of_other_pairs_Å": {"Ag–Cu": 3.7}, "lowest_mixture_of_other_formulas": [{"formula": "Cu3Br4", "space_group": "P-43m", "share_of_atoms": 0.438, "formation_energy_eV_per_atom": -0.405, "structure_is_from": "OQMD"}, {"formula": "Rb2AgBr3", "space_group": "Pnma", "share_of_atoms": 0.375, "formation_energy_eV_per_atom": -1.481, "structure_is_from": "the Materials Project"}, {"formula": "AgBr", "space_group": "Fm-3m", "share_of_atoms": 0.125, "formation_energy_eV_per_atom": -0.436, "structure_is_from": "the Materials Project"}, {"formula": "Cu", "share_of_atoms": 0.062}], "energy_above_that_mixture_meV_per_atom": 45}, "structure": {"cell": {"a": 6.954, "b": 8.008, "c": 8.215}, "sites": [["Rb", "2a", 0, 0, 0], ["Ag", "2c", 0, 0, 0.5], ["Cu", "4j", 0, 0.5, 0.1548], ["Br", "8k", 0.2496, 0.3193, 0.8178]], "relaxed_in": "r²SCAN+rVV10", "before_relaxation": {"source": "a calculated one from the Alexandria database", "space_group": "I222", "cell": {"a": 7.06, "b": 8.422, "c": 8.778}, "sites": [["Rb", "2a", 0, 0, 0], ["Ag", "2c", 0, 0, 0.5], ["Cu", "4j", 0, 0.5, 0.1496], ["Br", "8k", 0.2496, 0.3303, 0.8238]]}}, "notes_on_the_results": {"notes": ["No moments survive from a start with parallel spins.", "The band gap is indirect, from the zone-boundary point k = (0, 0, 1) to Γ. The least direct gap lies at Γ. Here k is in the reciprocal axes of the conventional cell."], "on_the_method": {"known_error": "On compounds with a large volume per atom in our tests, it missed measured formation enthalpies by 0.06 eV per atom and volumes by 1.7% on average. Its competing phases and elements may have used any of our builds. Put on one zero, their energies agreed within 0.13 meV per atom in nine of ten, but about one magnetic run in fifty ended in another state."}}, "run_times": {"relaxation_and_ground_state": ["The learned potential PET-MAD, first guess at the structure, which DFT may not use (8 atoms): 14 s on 4 vCPUs (AMD EPYC).", "r²SCAN+rVV10 single point, 2 runs (8 atoms): 13 s (45 k-points, spin-polarised) and 25 s (192 k-points) on 4 vCPUs (Intel Xeon).", "r²SCAN+rVV10 relaxation (8 atoms, 45 k-points, 6 steps): 27 s on 4 vCPUs (Intel Xeon).", "r²SCAN+rVV10 single point with band energies, 2 runs (8 atoms, 45 k-points): 16 s (bands at 8 k-points) and 28 s (bands at 51 k-points) on 4 vCPUs (Intel Xeon).", "Together these used 8.2 vCPU-minutes."]}}